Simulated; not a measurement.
{"formula": "Fe2Co4Zn2C", "space_group": "I4/mmm", "property": "magnetocrystalline anisotropy and orbital moments", "method": {"name": "r²SCAN with spin–orbit coupling, in the projected form, by second variation, summed by tetrahedra, without the spins' canting", "program": "dft", "known_error": "On 20 ferromagnetic metals in our tests, given their measured structures and orders, it had the measured easy direction for 16 and the anisotropy constant within a factor of two for 10, but another order can reverse its sign. r²SCAN has no unique form for spins that can tilt. On 60 random magnets with small cells, in the DFT code but with smearing, older PAW data and coarser k-meshes, the spin–orbit part in its multicollinear form, which we trust less, differed from the projected form's by a median of 21%, and had the other sign for 6."}, "notes": ["The anisotropy field is 2K/M, the magnetic hardness is √(K/μ₀M²), and the bound on the energy product is for a coercivity as large as that field.", "The anisotropy is for 0 K, and includes the dipolar energy. We haven't tested the orbital moments against measurements.", "The remaining notes are on the crystal's structure and ground state.", "r²SCAN puts the magnetic metals Cr, Fe and Co too low in energy beside many of their compounds, so one that has been made can seem unstable, most of all where that element is among its competing phases.", "r²SCAN can give a metal moments that are too large, or that the real one lacks, and can choose the wrong order."], "caution": "Some of these results are doubtful; see the notes after them.", "values": {"anisotropy_constant_MJ_per_m3": 0.21, "anisotropy_energy_meV_per_magnetic_atom": 0.021, "easy_axis": "c", "direction_is_clear_of_the_k_point_error": true, "anisotropy_field_T": 0.44, "magnetic_hardness_parameter": 0.43, "bound_on_the_energy_product_kJ_per_m3": 260, "spin_magnetisation_T": 1.18, "orbital_moments_μB": {"spins along c": {"Fe": 0.054, "Co": 0.033, "C": -0.004}, "spins along a": {"Fe": 0.05, "Co": 0.057, "C": -0.002}}}, "structure": {"cell": {"a": 5.557, "c": 6.417}, "sites": [["Fe", "4e", 0, 0, 0.2956], ["Co", "8h", 0.2443, 0.2443, 0], ["Zn", "4d", 0, 0.5, 0.25], ["C", "2a", 0, 0, 0]], "relaxed_in": "r²SCAN", "starting_structure": "a calculated one from the Alexandria database"}, "ground_state": {"method": "r²SCAN", "program": "dft", "energy_above_hull_meV_per_atom": 147, "magnetic_order": "ferromagnetic"}, "notes_on_the_results": {"notes": ["Spin–orbit coupling is added to the collinear state by second variation. In r²SCAN the spin moments within atomic spheres are Fe 2.57, Co 1.31, Zn −0.08, C −0.17 μB. The magnetic atoms are taken to be those of Fe and Co.", "The easy axis is c. Spins at right angles to it, along a, cost 0.0212 meV per magnetic atom more, so K = 0.206 MJ/m³, to within about 0.008 from the k-points and how they are summed.", "In meV per magnetic atom, the energy along a less that along c is made of +0.0129 from spin–orbit coupling in second variation with smearing, −0.0004 from removing the smearing and +0.0087 from the dipolar fields between the atoms (without a sample's shape). Half the change in each element's spin–orbit energy is Fe −0.0530, Co +0.0660, Zn +0.0001, C −0.0006. That splits what two elements cause together equally between them, and would add up to the first part if second order were exact.", "Orbital moments are means over a site's atoms, projected on orthogonalised (Löwdin) atomic orbitals, in second variation, and positive where parallel to the atom's spin.", "The elements' parts nearly cancel, so second variation may be far off a self-consistent result.", "The dipolar part is summed over the spin density of the run without spin–orbit coupling. It leaves out each atom's field on itself, taking an atom to be all the points that lie nearest to it. With touching spheres as the atoms, it would be +0.0078 meV per magnetic atom, in place of +0.0087.", "In its projected form, r²SCAN sees the spin density only along the direction that is being tested, so a tilt of the spins away from that direction has no exchange field. Symmetry lets the spins cant when they lie along some of these directions. The projected form leaves out the energy of that canting, which can exceed the whole anisotropy, and reverse its sign.", "The finest k-mesh has 3,456 points. The directions' energies are summed on it by tetrahedra, which have no smearing but converge more slowly with the k-mesh. The density, the spin and orbital moments and the elements' shares have a Gaussian smearing of 0.1 eV. The PAW data and the cutoff, of 561 eV, are the defaults of the DFT code."]}, "run_times": {"this_property": ["r²SCAN single point (9 atoms, 432 k-points, spin-polarised): 67 s on 4 vCPUs (Intel Xeon).", "NumPy and SciPy, dipolar sum over the spin density: 11 s on 4 vCPUs (Intel Xeon).", "r²SCAN single point with force-theorem magnetic anisotropy, continued from the converged state (9 atoms, 432 k-points, 3,456-point k-mesh for the non-self-consistent bands, spin-polarised): 10 min on 4 vCPUs (Intel Xeon).", "Together these used 46 vCPU-minutes."]}}